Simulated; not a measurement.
{"formula": "ScThI6", "space_group": "P-31m", "property": "magnetic ground state among collinear orders", "method": {"name": "r²SCAN+rVV10", "program": "dft", "known_error": "On insulators without a U in our tests, it told rightly whether a magnet has a net moment or is an antiferromagnet in 124 of 135, missed measured ordered moments by 0.4 μB on average, and gave an order to 9 of 22 that really have none. Its competing phases and elements may have used any of our builds. Put on one zero, their energies agreed within 0.13 meV per atom in nine of ten, but about one magnetic run in fifty ended in another state."}, "notes": ["The moments are spins alone, and a site's is that within a sphere whose radius is about 0.4 of its atom's shortest bond.", "The values with spin–orbit coupling rest on a further run, with no atom moved and the spins started along c. All the others leave it out.", "Without a U, the gap in r²SCAN+rVV10 of a compound with moments on an open d shell can be several times too narrow."], "caution": "Some of these results are doubtful; see the notes after them.", "values": {"magnetic_order": "antiferromagnetic", "kind_of_order_is_decided_in_this_method": true, "net_moment_μB_per_formula_unit": 0.0, "site_moments_μB": {"Sc": [0.45, -0.45]}, "with_spin_orbit": {"sizes_of_spin_moments_μB": {"Sc": 0.45}}, "without_it_on_the_same_k_points": {"sizes_of_spin_moments_μB": {"Sc": 0.45}}, "list_of_orders": [{"order": "the ground state's order (spins opposed in all of the Sc–Sc pairs at 7.16 Å and 2/3 at 7.38 Å)", "energy_meV_per_magnetic_atom": -31}, {"order": "spins opposed in all of the Sc–Sc pairs at 7.16 Å and none at 7.38 Å", "energy_meV_per_magnetic_atom": -30}, {"order": "spins opposed in none of the Sc–Sc pairs at 7.16 Å and 2/3 at 7.38 Å (0.2 μB on Th)", "energy_meV_per_magnetic_atom": -0.8}, {"order": "parallel spins (0.2 μB on Th)", "energy_meV_per_magnetic_atom": 0}]}, "structure": {"cell": {"a": 7.385, "c": 7.143}, "sites": [["Sc", "1a", 0, 0, 0], ["Th", "1b", 0, 0, 0.5], ["I", "6k", 0.3296, 0, 0.2346]], "relaxed_in": "r²SCAN+rVV10", "starting_structure": "a calculated one from the Alexandria database"}, "ground_state": {"method": "r²SCAN+rVV10", "program": "dft", "energy_above_hull_meV_per_atom": 10}, "notes_on_the_results": {"notes": ["By their coarse meshes of k-points, the list's energies can be several meV off.", "The crystal's relaxation began in space group C2/m with 8 atoms in the primitive cell, and ended within 0.03 Å of the higher symmetry of space group P-31m.", "Spins are opposed in all of the Sc–Sc pairs at 7.14 Å and in 2/3 at 7.38 Å. The spins form alternating (101) layers, 4.8 Å apart.", "This is the lowest state found from 13 collinear starts. The list's distances and energies, per Sc, are from rougher runs with fewer k-points, on the structure relaxed from parallel spins. With the two compared states relaxed and with the full k-points, this state lies 32 meV per Sc below parallel spins. The list leaves out the state without moments, which lies at +145."]}}